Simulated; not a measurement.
{"formula": "C4H12BKO12Sr", "space_group": "P1", "property": "refractive index and optical absorption", "method": {"name": "r²SCAN+rVV10 by independent particles, moved to HSE06's gap, without excitons, local fields, phonons or spin–orbit coupling", "program": "dft", "known_error": "In our tests on 54 crystals with direct gaps over 1.2 eV, it missed the refractive index measured below the gap by 3% on average, while Abbe numbers were about a quarter too high, and absorption near the edge was often only half the measured."}, "notes": ["The onsets share the error of HSE06's gap. In our tests on 19 crystals other than halides to which it gave over 6 eV, HSE06 missed the measured gap, mostly an edge of absorption, by 0.65 eV on average, and was usually too narrow.", "Coordinates of k are in the reciprocal axes of the conventional cell.", "The remaining notes are on the crystal's structure and ground state.", "The gap in r²SCAN+rVV10 is typically 20 to 30% too narrow, by our tests."], "values": {"refractive_index_at_long_wavelengths": 1.56, "electronic_permittivity": 2.44, "refractive_index_at_589_nm": 1.58, "refractive_index_at_589_nm_by_polarisation": {"at 21° from b": 1.53, "at 34° from a": 1.58, "nearly perpendicular to the ab plane": 1.62}, "birefringence_at_long_wavelengths": 0.089, "birefringence_at_589_nm": 0.094, "abbe_number": 70, "onset_of_direct_absorption_at_1_per_μm_eV": 6.2, "onset_above_band_gap_eV": 0.02, "onset_of_direct_absorption_at_10_per_μm_eV": 7.31, "direct_absorption_at_589_nm_per_μm": 0, "efficiency_of_an_ideal_solar_cell_0.5_μm_thick_by_direct_absorption_percent": 0.0}, "structure": {"cell": {"a": 6.381, "b": 6.748, "c": 7.044, "alpha": 83.58, "beta": 73.29, "gamma": 75.94}, "sites": [["K", "1a", -0.0043, 0.0019, -0.0025], ["Sr", "1a", 0.3028, 0.4438, 0.1847], ["H", "1a", 0.0132, 0.7061, 0.723], ["H", "1a", 0.1225, 0.8542, 0.4184], ["H", "1a", 0.2246, 0.1017, 0.549], ["H", "1a", 0.3685, 0.89, 0.5892], ["H", "1a", 0.4797, 0.0238, 0.0085], ["H", "1a", 0.5181, 0.8896, 0.1905], ["H", "1a", 0.5756, 0.2024, 0.6861], ["H", "1a", 0.6183, 0.6329, 0.3975], ["H", "1a", 0.7045, 0.0041, 0.5832], ["H", "1a", 0.8285, 0.3869, 0.6942], ["H", "1a", 0.8387, 0.2712, 0.38], ["H", "1a", 0.9215, 0.7571, 0.4285], ["B", "1a", 0.8024, 0.483, 0.1463], ["C", "1a", 0.2039, 0.4005, 0.7325], ["C", "1a", 0.6, 0.6684, 0.7767], ["C", "1a", 0.7867, 0.4923, 0.8132], ["C", "1a", 0.9961, 0.5669, 0.8162], ["O", "1a", 0.0595, 0.7856, 0.3379], ["O", "1a", 0.2167, 0.9588, 0.5815], ["O", "1a", 0.2436, 0.3643, 0.5529], ["O", "1a", 0.3172, 0.3051, 0.848], ["O", "1a", 0.4233, 0.7201, 0.9099], ["O", "1a", 0.5025, 0.0314, 0.1371], ["O", "1a", 0.6008, 0.6102, 0.2695], ["O", "1a", 0.6402, 0.7533, 0.602], ["O", "1a", 0.7252, 0.1364, 0.6064], ["O", "1a", 0.7283, 0.3906, 0.9996], ["O", "1a", 0.9269, 0.3315, 0.2596], ["O", "1a", 0.9632, 0.6026, 0.0165]], "relaxed_in": "r²SCAN+rVV10", "starting_structure": "a measured one from the Crystallography Open Database"}, "ground_state": {"method": "r²SCAN+rVV10", "program": "dft", "energy_above_hull_meV_per_atom": 69, "magnetic_order": "none"}, "notes_on_the_results": {"notes": ["Every transition is moved up by 1.31 eV, which makes the least direct gap 6.18 eV, as in HSE06. That is also its band gap.", "The transition across r²SCAN+rVV10's least direct gap, at the zone-boundary point k = (0, 0.5, 0), is weak: its Kane energy 2|p|²/m is 0.17 eV, as a mean over polarisations. The first transition at that point whose mean Kane energy is 1 eV or more lies 2.22 eV higher.", "Some polarisation reaches 1 per μm at 6.18 eV, and at 6.87 eV all of them do, a spread of 0.69 eV. The first polarisation lies at 26° from a and the last at 10° from b, 75° apart. In between, the strongest absorption falls back to 0.05 per μm, at 6.64 eV.", "Up to 13 eV, the mean ε₂, smoothed, has peaks of 0.17 at 6.4 eV, 1.7 at 8.4 eV and 2.0 at 11.4 eV."]}, "run_times": {"this_property": ["HSE06 single point with band energies (31 atoms, 3×3×3 k-mesh, bands at 7 k-points): 33 s on 16 vCPUs (AMD EPYC).", "r²SCAN+rVV10 single point with independent-particle optics, 2 runs (31 atoms, 72 k-points): 32 s (1 k-point for the optics, 55 empty bands) and 4.2 min (77 empty bands) on 16 vCPUs (AMD EPYC).", "Together these used 85 vCPU-minutes."]}}